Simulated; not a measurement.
{"material": "amorphous P₀.₈Nb₀.₂O₂.₅ on GaN", "family": "amorphous insulators on GaN and silicon carbide", "design": {"channel": "GaN", "host": "P", "guest": "Nb", "share": 0.2, "nitrogen": 0}, "what": "one periodic stack of amorphous P₀.₈Nb₀.₂O₂.₅ and GaN(0001), with two interfaces", "formula": "Ga120Nb6H18N120O84P24", "method": "Quenched from the melt with the learned potential PET-MAD, and partly relaxed in r²SCAN with the channel's inner planes held. The barriers use this stack's line-up, HSE06 edges for the channel, and dielectric-dependent PBE0 edges for the vibrating glass. The channel is two mirrored halves, whose backs are capped with hydrogen and face each other across a gap.", "check_against_measurements": {"summary": "Barriers for holes were compared with 18 photoemission values from three groups, mostly of simple oxides on GaN. A change of insulator within one group's values was 0.63 eV off, against 1.03 eV for predicting no change, but among the metal oxides alone it was hardly better than predicting no change. Barriers for electrons failed the same check (1.6 eV off, no better than no change), and oxynitrides, the interface's own dipole and the other properties are unchecked.", "properties": {"barrier for holes": {"bar": "missed, with an error in a change of 0.63 eV, where 0.5 was allowed and predicting no change gives 1.03", "least_change_taken_as_resolved": "0.65 eV"}}, "failed": {"barrier for electrons": "an error in a change of 1.63 eV, against a bar of 0.50 and 1.60 for predicting no change"}}, "known_limit": "Against 12 measured cases on GaN and SiC, ten of this method's conduction edges were within about 0.8 eV, as often high as low. MgO's was about 3 eV too low, and that of an oxide of Al and Ti 1.5 eV too high. So a change in the barrier for electrons between insulators was no better than predicting none.", "caveats": ["By our own rule, a cell is partly crystallised if its cations' strongest Bragg peak is over half a perfect crystal's. Glassy ones have 0.15 to 0.4 of it, and some lie between.", "The hybrid's gaps of these glasses can miss those of real films by about 2 eV either way. Silica's is 9.9 eV against a measured 8.9 (Afanas'ev and Stesmans, 2000), and MgO's barriers on GaN are 2.3 eV for holes and 0.1 for electrons, against a measured 1.2 and 2.8 (Supardan and colleagues, 2019)."], "quench_ps": 13.8, "partly_crystallised": false, "strongest_bragg_peak_of_the_cations": 0.197, "barriers_ev": {"electrons": 2.893, "holes": 0.809}, "r2scan_gap_at_one_k_point_ev": 0.241, "largest_force_left_ev_angstrom": 0.264, "structure_from_learned_potential": {"lattice_angstrom": [[9.567, 5.524, 0.0], [-9.567, 5.524, 0.0], [0.0, 0.0, 47.969]], "sites_fractional": [["Ga", 0.0006, 0.5036, 0.5865], ["Ga", 0.1748, 0.8362, 0.5847], ["Ga", 0.9946, 0.0008, 0.5849], ["Ga", 0.1698, 0.3347, 0.5853], ["Ga", 0.3288, 0.6573, 0.5871], ["Ga", 0.3378, 0.1705, 0.5855], ["Ga", 0.5046, 0.4971, 0.585], ["Ga", 0.6631, 0.8298, 0.5826], ["Ga", 0.5033, 0.9981, 0.5845], ["Ga", 0.665, 0.3315, 0.5824], ["Ga", 0.8363, 0.6686, 0.5846], ["Ga", 0.8333, 0.1713, 0.5836], ["N", 0.168, 0.6661, 0.5719], ["N", 0.3398, 0.0054, 0.5716], ["N", 0.1654, 0.1641, 0.573], ["N", 0.3382, 0.4981, 0.5717], ["N", 0.4932, 0.8253, 0.5719], ["N", 0.4993, 0.3324, 0.5696], ["N", 0.6689, 0.6651, 0.5711], ["N", 0.8296, 0.0014, 0.5708], ["N", 0.6662, 0.1657, 0.5701], ["N", 0.8337, 0.501, 0.5719], ["N", 0.0053, 0.8377, 0.5726], ["N", 0.0023, 0.337, 0.5724], ["Ga", 0.1673, 0.6663, 0.5313], ["Ga", 0.3347, 0.0015, 0.5309], ["Ga", 0.167, 0.1666, 0.5314], ["Ga", 0.3345, 0.5003, 0.5312], ["Ga", 0.4979, 0.8315, 0.531], ["Ga", 0.4994, 0.3332, 0.5301], ["Ga", 0.6665, 0.6654, 0.5305], ["Ga", 0.8329, 0.0005, 0.5303], ["Ga", 0.6662, 0.1662, 0.5301], ["Ga", 0.8339, 0.5003, 0.5309], ["Ga", 0.0012, 0.8342, 0.5311], ["Ga", 0.0007, 0.3345, 0.5312], ["N", 0.0, 0.5, 0.5174], ["N", 0.1667, 0.8333, 0.5174], ["N", 0.0, 0.0, 0.5174], ["N", 0.1667, 0.3333, 0.5174], ["N", 0.3333, 0.6667, 0.5174], ["N", 0.3333, 0.1667, 0.5174], ["N", 0.5, 0.5, 0.5174], ["N", 0.6667, 0.8333, 0.5174], ["N", 0.5, 0.0, 0.5174], ["N", 0.6667, 0.3333, 0.5174], ["N", 0.8333, 0.6667, 0.5174], ["N", 0.8333, 0.1667, 0.5174], ["Ga", 0.0, 0.5, 0.4766], ["Ga", 0.1667, 0.8333, 0.4766], ["Ga", 0.0, 0.0, 0.4766], ["Ga", 0.1667, 0.3333, 0.4766], ["Ga", 0.3333, 0.6667, 0.4766], ["Ga", 0.3333, 0.1667, 0.4766], ["Ga", 0.5, 0.5, 0.4766], ["Ga", 0.6667, 0.8333, 0.4766], ["Ga", 0.5, 0.0, 0.4766], ["Ga", 0.6667, 0.3333, 0.4766], ["Ga", 0.8333, 0.6667, 0.4766], ["Ga", 0.8333, 0.1667, 0.4766], ["N", 0.1667, 0.6667, 0.4633], ["N", 0.3333, 1.0, 0.4633], ["N", 0.1667, 0.1667, 0.4633], ["N", 0.3333, 0.5, 0.4633], ["N", 0.5, 0.8333, 0.4633], ["N", 0.5, 0.3333, 0.4633], ["N", 0.6667, 0.6667, 0.4633], ["N", 0.8333, 1.0, 0.4633], ["N", 0.6667, 0.1667, 0.4633], ["N", 0.8333, 0.5, 0.4633], ["N", 0.0, 0.8333, 0.4633], ["N", 1.0, 0.3333, 0.4633], ["Ga", 0.1667, 0.6667, 0.4225], ["Ga", 0.3333, 1.0, 0.4225], ["Ga", 0.1667, 0.1667, 0.4225], ["Ga", 0.3333, 0.5, 0.4225], ["Ga", 0.5, 0.8333, 0.4225], ["Ga", 0.5, 0.3333, 0.4225], ["Ga", 0.6667, 0.6667, 0.4225], ["Ga", 0.8333, 1.0, 0.4225], ["Ga", 0.6667, 0.1667, 0.4225], ["Ga", 0.8333, 0.5, 0.4225], ["Ga", 0.0, 0.8333, 0.4225], ["Ga", 1.0, 0.3333, 0.4225], ["N", 0.0, 0.5, 0.4091], ["N", 0.1667, 0.8333, 0.4091], ["N", 0.0, 0.0, 0.4091], ["N", 0.1667, 0.3333, 0.4091], ["N", 0.3333, 0.6667, 0.4091], ["N", 0.3333, 0.1667, 0.4091], ["N", 0.5, 0.5, 0.4091], ["N", 0.6667, 0.8333, 0.4091], ["N", 0.5, 0.0, 0.4091], ["N", 0.6667, 0.3333, 0.4091], ["N", 0.8333, 0.6667, 0.4091], ["N", 0.8333, 0.1667, 0.4091], ["Ga", 0.0, 0.5, 0.3683], ["Ga", 0.1667, 0.8333, 0.3683], ["Ga", 0.0, 0.0, 0.3683], ["Ga", 0.1667, 0.3333, 0.3683], ["Ga", 0.3333, 0.6667, 0.3683], ["Ga", 0.3333, 0.1667, 0.3683], ["Ga", 0.5, 0.5, 0.3683], ["Ga", 0.6667, 0.8333, 0.3683], ["Ga", 0.5, 0.0, 0.3683], ["Ga", 0.6667, 0.3333, 0.3683], ["Ga", 0.8333, 0.6667, 0.3683], ["Ga", 0.8333, 0.1667, 0.3683], ["N", 0.1667, 0.6667, 0.355], ["N", 0.3333, 1.0, 0.355], ["N", 0.1667, 0.1667, 0.355], ["N", 0.3333, 0.5, 0.355], ["N", 0.5, 0.8333, 0.355], ["N", 0.5, 0.3333, 0.355], ["N", 0.6667, 0.6667, 0.355], ["N", 0.8333, 1.0, 0.355], ["N", 0.6667, 0.1667, 0.355], ["N", 0.8333, 0.5, 0.355], ["N", 0.0, 0.8333, 0.355], ["N", 1.0, 0.3333, 0.355], ["H", 0.3333, 1.0, 0.3337], ["H", 0.1667, 0.1667, 0.3337], ["H", 0.3333, 0.5, 0.3337], ["H", 0.5, 0.8333, 0.3337], ["H", 0.6667, 0.6667, 0.3337], ["H", 0.6667, 0.1667, 0.3337], ["H", 0.8333, 0.5, 0.3337], ["H", 0.0, 0.8333, 0.3337], ["H", 1.0, 0.3333, 0.3337], ["Ga", 0.9968, 0.5004, 0.0009], ["Ga", 0.1652, 0.8328, 0.0017], ["Ga", 0.0012, 0.9991, 0.0002], ["Ga", 0.1676, 0.335, 0.0012], ["Ga", 0.3329, 0.6654, 0.0022], ["Ga", 0.3304, 0.1643, 0.0002], ["Ga", 0.4958, 0.4998, 0.0001], ["Ga", 0.6643, 0.8342, 0.0005], ["Ga", 0.4981, 0.9996, 0.0023], ["Ga", 0.6677, 0.3345, 0.0017], ["Ga", 0.8322, 0.6652, 0.0015], ["Ga", 0.8295, 0.1646, 0.0001], ["N", 0.165, 0.6659, 0.0133], ["N", 0.3327, 1.0, 0.0143], ["N", 0.1654, 0.1674, 0.0135], ["N", 0.3323, 0.4993, 0.0154], ["N", 0.498, 0.8322, 0.0145], ["N", 0.4975, 0.3326, 0.0121], ["N", 0.6643, 0.6668, 0.0123], ["N", 0.8349, 0.9997, 0.013], ["N", 0.6657, 0.1677, 0.0142], ["N", 0.8321, 0.5001, 0.0154], ["N", 0.9972, 0.8318, 0.014], ["N", 0.9972, 0.332, 0.0122], ["Ga", 0.1664, 0.6666, 0.0544], ["Ga", 0.3335, 0.0003, 0.0547], ["Ga", 0.1666, 0.1667, 0.0542], ["Ga", 0.3334, 0.4998, 0.055], ["Ga", 0.4999, 0.833, 0.0548], ["Ga", 0.4995, 0.3332, 0.0538], ["Ga", 0.6662, 0.6667, 0.0539], ["Ga", 0.8341, 0.0, 0.054], ["Ga", 0.667, 0.1671, 0.0546], ["Ga", 0.8334, 0.5001, 0.0551], ["Ga", 0.9995, 0.8332, 0.0545], ["Ga", 0.9995, 0.333, 0.0539], ["N", 0.0, 0.5, 0.0675], ["N", 0.1667, 0.8333, 0.0675], ["N", 0.0, 0.0, 0.0675], ["N", 0.1667, 0.3333, 0.0675], ["N", 0.3333, 0.6667, 0.0675], ["N", 0.3333, 0.1667, 0.0675], ["N", 0.5, 0.5, 0.0675], ["N", 0.6667, 0.8333, 0.0675], ["N", 0.5, 0.0, 0.0675], ["N", 0.6667, 0.3333, 0.0675], ["N", 0.8333, 0.6667, 0.0675], ["N", 0.8333, 0.1667, 0.0675], ["Ga", 0.0, 0.5, 0.1083], ["Ga", 0.1667, 0.8333, 0.1083], ["Ga", 0.0, 0.0, 0.1083], ["Ga", 0.1667, 0.3333, 0.1083], ["Ga", 0.3333, 0.6667, 0.1083], ["Ga", 0.3333, 0.1667, 0.1083], ["Ga", 0.5, 0.5, 0.1083], ["Ga", 0.6667, 0.8333, 0.1083], ["Ga", 0.5, 0.0, 0.1083], ["Ga", 0.6667, 0.3333, 0.1083], ["Ga", 0.8333, 0.6667, 0.1083], ["Ga", 0.8333, 0.1667, 0.1083], ["N", 0.1667, 0.6667, 0.1216], ["N", 0.3333, 1.0, 0.1216], ["N", 0.1667, 0.1667, 0.1216], ["N", 0.3333, 0.5, 0.1216], ["N", 0.5, 0.8333, 0.1216], ["N", 0.5, 0.3333, 0.1216], ["N", 0.6667, 0.6667, 0.1216], ["N", 0.8333, 1.0, 0.1216], ["N", 0.6667, 0.1667, 0.1216], ["N", 0.8333, 0.5, 0.1216], ["N", 0.0, 0.8333, 0.1216], ["N", 1.0, 0.3333, 0.1216], ["Ga", 0.1667, 0.6667, 0.1624], ["Ga", 0.3333, 1.0, 0.1624], ["Ga", 0.1667, 0.1667, 0.1624], ["Ga", 0.3333, 0.5, 0.1624], ["Ga", 0.5, 0.8333, 0.1624], ["Ga", 0.5, 0.3333, 0.1624], ["Ga", 0.6667, 0.6667, 0.1624], ["Ga", 0.8333, 1.0, 0.1624], ["Ga", 0.6667, 0.1667, 0.1624], ["Ga", 0.8333, 0.5, 0.1624], ["Ga", 0.0, 0.8333, 0.1624], ["Ga", 1.0, 0.3333, 0.1624], ["N", 0.0, 0.5, 0.1758], ["N", 0.1667, 0.8333, 0.1758], ["N", 0.0, 0.0, 0.1758], ["N", 0.1667, 0.3333, 0.1758], ["N", 0.3333, 0.6667, 0.1758], ["N", 0.3333, 0.1667, 0.1758], ["N", 0.5, 0.5, 0.1758], ["N", 0.6667, 0.8333, 0.1758], ["N", 0.5, 0.0, 0.1758], ["N", 0.6667, 0.3333, 0.1758], ["N", 0.8333, 0.6667, 0.1758], ["N", 0.8333, 0.1667, 0.1758], ["Ga", 0.0, 0.5, 0.2166], ["Ga", 0.1667, 0.8333, 0.2166], ["Ga", 0.0, 0.0, 0.2166], ["Ga", 0.1667, 0.3333, 0.2166], ["Ga", 0.3333, 0.6667, 0.2166], ["Ga", 0.3333, 0.1667, 0.2166], ["Ga", 0.5, 0.5, 0.2166], ["Ga", 0.6667, 0.8333, 0.2166], ["Ga", 0.5, 0.0, 0.2166], ["Ga", 0.6667, 0.3333, 0.2166], ["Ga", 0.8333, 0.6667, 0.2166], ["Ga", 0.8333, 0.1667, 0.2166], ["N", 0.1667, 0.6667, 0.2299], ["N", 0.3333, 1.0, 0.2299], ["N", 0.1667, 0.1667, 0.2299], ["N", 0.3333, 0.5, 0.2299], ["N", 0.5, 0.8333, 0.2299], ["N", 0.5, 0.3333, 0.2299], ["N", 0.6667, 0.6667, 0.2299], ["N", 0.8333, 1.0, 0.2299], ["N", 0.6667, 0.1667, 0.2299], ["N", 0.8333, 0.5, 0.2299], ["N", 0.0, 0.8333, 0.2299], ["N", 1.0, 0.3333, 0.2299], ["H", 0.3333, 1.0, 0.2512], ["H", 0.1667, 0.1667, 0.2512], ["H", 0.3333, 0.5, 0.2512], ["H", 0.5, 0.8333, 0.2512], ["H", 0.6667, 0.6667, 0.2512], ["H", 0.6667, 0.1667, 0.2512], ["H", 0.8333, 0.5, 0.2512], ["H", 0.0, 0.8333, 0.2512], ["H", 1.0, 0.3333, 0.2512], ["O", 0.1149, 0.2267, 0.7648], ["O", 0.5077, 0.7076, 0.8101], ["P", 0.1609, 0.174, 0.7371], ["O", 0.9788, 0.5014, 0.8835], ["O", 0.2689, 0.3208, 0.7225], ["P", 0.0097, 0.3783, 0.8901], ["O", 0.4141, 0.5512, 0.8732], ["P", 0.6877, 0.0829, 0.6386], ["O", 0.8609, 0.699, 0.6226], ["O", 0.3955, 0.996, 0.8846], ["O", 0.8377, 0.8347, 0.6614], ["O", 0.8124, 0.1926, 0.6221], ["O", 0.2277, 0.7448, 0.9062], ["O", 0.6847, 0.8103, 0.6205], ["Nb", 0.6615, 0.2781, 0.6871], ["O", 0.6558, 0.866, 0.9626], ["O", 0.9414, 0.0067, 0.6226], ["O", 0.1794, 0.3438, 0.623], ["O", 0.3277, 0.997, 0.6663], ["O", 0.5028, 0.8079, 0.8784], ["P", 0.8244, 0.2894, 0.7298], ["O", 0.7746, 0.8561, 0.8119], ["P", 0.3263, 0.5046, 0.9529], ["O", 0.9674, 0.3803, 0.7445], ["O", 0.2782, 0.2996, 0.8945], ["O", 0.5251, 0.3624, 0.743], ["Nb", 0.4442, 0.2391, 0.7677], ["O", 0.7287, 0.1802, 0.7522], ["P", 0.2943, 0.4369, 0.8917], ["P", 0.5663, 0.0589, 0.7413], ["O", 0.0368, 0.9935, 0.962], ["P", 0.9266, 0.9335, 0.8242], ["O", 0.6878, 0.0581, 0.8517], ["O", 0.9212, 0.8366, 0.8505], ["O", 0.9971, 0.5354, 0.6237], ["P", 0.2222, 0.8762, 0.6511], ["O", 0.3335, 0.297, 0.7925], ["O", 0.0744, 0.8817, 0.6489], ["O", 0.9772, 0.7173, 0.8967], ["O", 0.5516, 0.9215, 0.7396], ["O", 0.6472, 0.7275, 0.8543], ["P", 0.5528, 0.6971, 0.8802], ["P", 0.2271, 0.345, 0.7854], ["O", 0.3718, 0.2124, 0.6237], ["O", 0.1305, 0.6383, 0.7541], ["O", 0.2998, 0.1249, 0.9622], ["P", 0.8057, 0.9139, 0.6381], ["O", 0.0232, 0.8802, 0.8083], ["P", 0.6525, 0.9967, 0.9528], ["Nb", 0.0137, 0.5386, 0.6625], ["O", 0.8173, 0.4915, 0.9209], ["O", 0.1681, 0.8605, 0.9637], ["P", 0.7678, 0.2174, 0.8581], ["O", 0.596, 0.3267, 0.7969], ["P", 0.0895, 0.5357, 0.732], ["O", 0.567, 0.9832, 0.6201], ["O", 0.5396, 0.3279, 0.6651], ["O", 0.3619, 0.472, 0.6613], ["O", 0.7637, 0.5201, 0.8723], ["P", 0.2583, 0.4737, 0.6426], ["P", 0.8799, 0.5627, 0.8917], ["P", 0.6331, 0.7127, 0.8201], ["O", 0.4806, 0.0829, 0.7643], ["P", 0.5169, 0.3308, 0.6331], ["O", 0.146, 0.8324, 0.8502], ["O", 0.2566, 0.1233, 0.7492], ["O", 0.9846, 0.3278, 0.9186], ["O", 0.31, 0.6098, 0.6244], ["O", 0.7868, 0.1282, 0.9623], ["O", 0.6686, 0.5984, 0.8153], ["O", 0.9646, 0.5087, 0.9629], ["O", 0.821, 0.3932, 0.6672], ["O", 0.9051, 0.6531, 0.6718], ["Nb", 0.1867, 0.8583, 0.8916], ["O", 0.7524, 0.9993, 0.6548], ["O", 0.2499, 0.8635, 0.6199], ["O", 0.4645, 0.5813, 0.7216], ["O", 0.0255, 0.5463, 0.7048], ["O", 0.8245, 0.6318, 0.963], ["O", 0.3268, 0.6354, 0.964], ["O", 0.5425, 0.4733, 0.6223], ["O", 0.3195, 0.5192, 0.9207], ["O", 0.173, 0.7325, 0.6645], ["O", 0.629, 0.1252, 0.6623], ["O", 0.0432, 0.0813, 0.7199], ["O", 0.983, 0.0809, 0.8292], ["O", 0.6309, 0.3048, 0.6201], ["P", 0.0087, 0.7766, 0.8335], ["P", 0.8285, 0.5014, 0.9533], ["O", 0.7706, 0.3151, 0.8367], ["O", 0.1967, 0.3704, 0.963], ["O", 0.5221, 0.9977, 0.9641], ["O", 0.5231, 0.3468, 0.8497], ["O", 0.7574, 0.3804, 0.722], ["P", 0.1686, 0.9911, 0.9519], ["Nb", 0.6664, 0.426, 0.8289], ["Nb", 0.5602, 0.0002, 0.8854], ["O", 0.1316, 0.4622, 0.6609], ["O", 0.1715, 0.9791, 0.92], ["O", 0.1649, 0.446, 0.8793], ["O", 0.8196, 0.2185, 0.7028], ["O", 0.1647, 0.3775, 0.8088], ["O", 0.3108, 0.474, 0.7645], ["P", 0.9207, 0.7585, 0.651], ["O", 0.6995, 0.367, 0.9635], ["O", 0.9333, 0.626, 0.828], ["O", 0.2026, 0.4993, 0.7212], ["P", 0.3277, 0.4792, 0.7313], ["O", 0.6389, 0.995, 0.9207], ["O", 0.5465, 0.1285, 0.7145], ["O", 0.4596, 0.5038, 0.9619], ["O", 0.6165, 0.6972, 0.9068], ["O", 0.9242, 0.2649, 0.8668], ["O", 0.6898, 0.2108, 0.8858]]}, "structure_after_r2scan": {"lattice_angstrom": [[9.567, 5.524, 0.0], [-9.567, 5.524, 0.0], [0.0, 0.0, 47.969]], "sites_fractional": [["Ga", 0.9991, 0.5041, 0.5872], ["Ga", 0.1724, 0.8374, 0.5846], ["Ga", 0.9927, 0.0017, 0.5851], ["Ga", 0.1691, 0.3359, 0.5857], ["Ga", 0.3277, 0.6584, 0.5869], ["Ga", 0.337, 0.1707, 0.5856], ["Ga", 0.504, 0.4971, 0.5854], ["Ga", 0.6625, 0.8308, 0.5824], ["Ga", 0.5029, 0.9999, 0.5846], ["Ga", 0.6641, 0.3325, 0.5829], ["Ga", 0.8357, 0.6698, 0.5848], ["Ga", 0.832, 0.1722, 0.5841], ["N", 0.1662, 0.667, 0.5721], ["N", 0.3393, 0.0058, 0.5716], ["N", 0.1644, 0.1648, 0.5732], ["N", 0.3381, 0.499, 0.5717], ["N", 0.4929, 0.827, 0.572], ["N", 0.4987, 0.3329, 0.5696], ["N", 0.6681, 0.6656, 0.5713], ["N", 0.8286, 0.0028, 0.5707], ["N", 0.6658, 0.1671, 0.5702], ["N", 0.8328, 0.5021, 0.572], ["N", 0.0037, 0.8393, 0.5723], ["N", 0.0013, 0.3377, 0.5726], ["Ga", 0.1667, 0.6662, 0.5315], ["Ga", 0.3348, 0.0017, 0.5311], ["Ga", 0.1668, 0.1667, 0.5317], ["Ga", 0.3346, 0.5002, 0.5314], ["Ga", 0.4978, 0.8318, 0.5311], ["Ga", 0.4995, 0.3333, 0.5302], ["Ga", 0.6664, 0.6653, 0.5308], ["Ga", 0.8329, 0.0009, 0.5304], ["Ga", 0.6663, 0.1665, 0.5303], ["Ga", 0.8338, 0.5004, 0.5312], ["Ga", 0.001, 0.8345, 0.5312], ["Ga", 0.0005, 0.3347, 0.5315], ["N", 0.0, 0.5, 0.5174], ["N", 0.1667, 0.8333, 0.5174], ["N", 0.0, 0.0, 0.5174], ["N", 0.1667, 0.3333, 0.5174], ["N", 0.3333, 0.6667, 0.5174], ["N", 0.3333, 0.1667, 0.5174], ["N", 0.5, 0.5, 0.5174], ["N", 0.6667, 0.8333, 0.5174], ["N", 0.5, 0.0, 0.5174], ["N", 0.6667, 0.3333, 0.5174], ["N", 0.8333, 0.6667, 0.5174], ["N", 0.8333, 0.1667, 0.5174], ["Ga", 0.0, 0.5, 0.4766], ["Ga", 0.1667, 0.8333, 0.4766], ["Ga", 0.0, 0.0, 0.4766], ["Ga", 0.1667, 0.3333, 0.4766], ["Ga", 0.3333, 0.6667, 0.4766], ["Ga", 0.3333, 0.1667, 0.4766], ["Ga", 0.5, 0.5, 0.4766], ["Ga", 0.6667, 0.8333, 0.4766], ["Ga", 0.5, 0.0, 0.4766], ["Ga", 0.6667, 0.3333, 0.4766], ["Ga", 0.8333, 0.6667, 0.4766], ["Ga", 0.8333, 0.1667, 0.4766], ["N", 0.1667, 0.6667, 0.4633], ["N", 0.3333, 1.0, 0.4633], ["N", 0.1667, 0.1667, 0.4633], ["N", 0.3333, 0.5, 0.4633], ["N", 0.5, 0.8333, 0.4633], ["N", 0.5, 0.3333, 0.4633], ["N", 0.6667, 0.6667, 0.4633], ["N", 0.8333, 1.0, 0.4633], ["N", 0.6667, 0.1667, 0.4633], ["N", 0.8333, 0.5, 0.4633], ["N", 0.0, 0.8333, 0.4633], ["N", 1.0, 0.3333, 0.4633], ["Ga", 0.1667, 0.6667, 0.4225], ["Ga", 0.3333, 1.0, 0.4225], ["Ga", 0.1667, 0.1667, 0.4225], ["Ga", 0.3333, 0.5, 0.4225], ["Ga", 0.5, 0.8333, 0.4225], ["Ga", 0.5, 0.3333, 0.4225], ["Ga", 0.6667, 0.6667, 0.4225], ["Ga", 0.8333, 1.0, 0.4225], ["Ga", 0.6667, 0.1667, 0.4225], ["Ga", 0.8333, 0.5, 0.4225], ["Ga", 0.0, 0.8333, 0.4225], ["Ga", 1.0, 0.3333, 0.4225], ["N", 0.0, 0.5, 0.4091], ["N", 0.1667, 0.8333, 0.4091], ["N", 0.0, 0.0, 0.4091], ["N", 0.1667, 0.3333, 0.4091], ["N", 0.3333, 0.6667, 0.4091], ["N", 0.3333, 0.1667, 0.4091], ["N", 0.5, 0.5, 0.4091], ["N", 0.6667, 0.8333, 0.4091], ["N", 0.5, 0.0, 0.4091], ["N", 0.6667, 0.3333, 0.4091], ["N", 0.8333, 0.6667, 0.4091], ["N", 0.8333, 0.1667, 0.4091], ["Ga", 0.0, 0.5, 0.3683], ["Ga", 0.1667, 0.8333, 0.3683], ["Ga", 0.0, 0.0, 0.3683], ["Ga", 0.1667, 0.3333, 0.3683], ["Ga", 0.3333, 0.6667, 0.3683], ["Ga", 0.3333, 0.1667, 0.3683], ["Ga", 0.5, 0.5, 0.3683], ["Ga", 0.6667, 0.8333, 0.3683], ["Ga", 0.5, 0.0, 0.3683], ["Ga", 0.6667, 0.3333, 0.3683], ["Ga", 0.8333, 0.6667, 0.3683], ["Ga", 0.8333, 0.1667, 0.3683], ["N", 0.1667, 0.6667, 0.355], ["N", 0.3333, 1.0, 0.355], ["N", 0.1667, 0.1667, 0.355], ["N", 0.3333, 0.5, 0.355], ["N", 0.5, 0.8333, 0.355], ["N", 0.5, 0.3333, 0.355], ["N", 0.6667, 0.6667, 0.355], ["N", 0.8333, 1.0, 0.355], ["N", 0.6667, 0.1667, 0.355], ["N", 0.8333, 0.5, 0.355], ["N", 0.0, 0.8333, 0.355], ["N", 1.0, 0.3333, 0.355], ["H", 0.3333, 1.0, 0.3337], ["H", 0.1667, 0.1667, 0.3337], ["H", 0.3333, 0.5, 0.3337], ["H", 0.5, 0.8333, 0.3337], ["H", 0.6667, 0.6667, 0.3337], ["H", 0.6667, 0.1667, 0.3337], ["H", 0.8333, 0.5, 0.3337], ["H", 0.0, 0.8333, 0.3337], ["H", 1.0, 0.3333, 0.3337], ["Ga", 0.9971, 0.4997, 0.0003], ["Ga", 0.1662, 0.8327, 0.0012], ["Ga", 0.0028, 0.9989, 0.999], ["Ga", 0.1681, 0.3348, 0.0005], ["Ga", 0.3333, 0.665, 0.0014], ["Ga", 0.3313, 0.1641, 0.9997], ["Ga", 0.4963, 0.4999, 0.9995], ["Ga", 0.6651, 0.8355, 0.9992], ["Ga", 0.4986, 0.9997, 0.0015], ["Ga", 0.6677, 0.334, 0.0013], ["Ga", 0.833, 0.6649, 0.0007], ["Ga", 0.8301, 0.1646, 0.9996], ["N", 0.1654, 0.6653, 0.0129], ["N", 0.3336, 1.0, 0.0142], ["N", 0.1662, 0.1673, 0.0131], ["N", 0.3329, 0.4992, 0.0151], ["N", 0.4987, 0.8322, 0.014], ["N", 0.498, 0.3328, 0.012], ["N", 0.6652, 0.6677, 0.0117], ["N", 0.8363, 0.9996, 0.0124], ["N", 0.6662, 0.1676, 0.0141], ["N", 0.8328, 0.5, 0.0152], ["N", 0.9979, 0.8315, 0.0136], ["N", 0.998, 0.3319, 0.012], ["Ga", 0.1665, 0.6665, 0.0541], ["Ga", 0.3338, 0.0003, 0.0545], ["Ga", 0.1665, 0.1667, 0.0539], ["Ga", 0.3334, 0.4998, 0.0548], ["Ga", 0.5, 0.8331, 0.0544], ["Ga", 0.4994, 0.3332, 0.0537], ["Ga", 0.6663, 0.667, 0.0535], ["Ga", 0.8342, 0.9999, 0.0536], ["Ga", 0.6668, 0.167, 0.0544], ["Ga", 0.8335, 0.5002, 0.0549], ["Ga", 0.9994, 0.8332, 0.0542], ["Ga", 0.9996, 0.333, 0.0537], ["N", 0.0, 0.5, 0.0675], ["N", 0.1667, 0.8333, 0.0675], ["N", 0.0, 0.0, 0.0675], ["N", 0.1667, 0.3333, 0.0675], ["N", 0.3333, 0.6667, 0.0675], ["N", 0.3333, 0.1667, 0.0675], ["N", 0.5, 0.5, 0.0675], ["N", 0.6667, 0.8333, 0.0675], ["N", 0.5, 0.0, 0.0675], ["N", 0.6667, 0.3333, 0.0675], ["N", 0.8333, 0.6667, 0.0675], ["N", 0.8333, 0.1667, 0.0675], ["Ga", 0.0, 0.5, 0.1083], ["Ga", 0.1667, 0.8333, 0.1083], ["Ga", 0.0, 0.0, 0.1083], ["Ga", 0.1667, 0.3333, 0.1083], ["Ga", 0.3333, 0.6667, 0.1083], ["Ga", 0.3333, 0.1667, 0.1083], ["Ga", 0.5, 0.5, 0.1083], ["Ga", 0.6667, 0.8333, 0.1083], ["Ga", 0.5, 0.0, 0.1083], ["Ga", 0.6667, 0.3333, 0.1083], ["Ga", 0.8333, 0.6667, 0.1083], ["Ga", 0.8333, 0.1667, 0.1083], ["N", 0.1667, 0.6667, 0.1216], ["N", 0.3333, 1.0, 0.1216], ["N", 0.1667, 0.1667, 0.1216], ["N", 0.3333, 0.5, 0.1216], ["N", 0.5, 0.8333, 0.1216], ["N", 0.5, 0.3333, 0.1216], ["N", 0.6667, 0.6667, 0.1216], ["N", 0.8333, 1.0, 0.1216], ["N", 0.6667, 0.1667, 0.1216], ["N", 0.8333, 0.5, 0.1216], ["N", 0.0, 0.8333, 0.1216], ["N", 1.0, 0.3333, 0.1216], ["Ga", 0.1667, 0.6667, 0.1624], ["Ga", 0.3333, 1.0, 0.1624], ["Ga", 0.1667, 0.1667, 0.1624], ["Ga", 0.3333, 0.5, 0.1624], ["Ga", 0.5, 0.8333, 0.1624], ["Ga", 0.5, 0.3333, 0.1624], ["Ga", 0.6667, 0.6667, 0.1624], ["Ga", 0.8333, 1.0, 0.1624], ["Ga", 0.6667, 0.1667, 0.1624], ["Ga", 0.8333, 0.5, 0.1624], ["Ga", 0.0, 0.8333, 0.1624], ["Ga", 1.0, 0.3333, 0.1624], ["N", 0.0, 0.5, 0.1758], ["N", 0.1667, 0.8333, 0.1758], ["N", 0.0, 0.0, 0.1758], ["N", 0.1667, 0.3333, 0.1758], ["N", 0.3333, 0.6667, 0.1758], ["N", 0.3333, 0.1667, 0.1758], ["N", 0.5, 0.5, 0.1758], ["N", 0.6667, 0.8333, 0.1758], ["N", 0.5, 0.0, 0.1758], ["N", 0.6667, 0.3333, 0.1758], ["N", 0.8333, 0.6667, 0.1758], ["N", 0.8333, 0.1667, 0.1758], ["Ga", 0.0, 0.5, 0.2166], ["Ga", 0.1667, 0.8333, 0.2166], ["Ga", 0.0, 0.0, 0.2166], ["Ga", 0.1667, 0.3333, 0.2166], ["Ga", 0.3333, 0.6667, 0.2166], ["Ga", 0.3333, 0.1667, 0.2166], ["Ga", 0.5, 0.5, 0.2166], ["Ga", 0.6667, 0.8333, 0.2166], ["Ga", 0.5, 0.0, 0.2166], ["Ga", 0.6667, 0.3333, 0.2166], ["Ga", 0.8333, 0.6667, 0.2166], ["Ga", 0.8333, 0.1667, 0.2166], ["N", 0.1667, 0.6667, 0.2299], ["N", 0.3333, 1.0, 0.2299], ["N", 0.1667, 0.1667, 0.2299], ["N", 0.3333, 0.5, 0.2299], ["N", 0.5, 0.8333, 0.2299], ["N", 0.5, 0.3333, 0.2299], ["N", 0.6667, 0.6667, 0.2299], ["N", 0.8333, 1.0, 0.2299], ["N", 0.6667, 0.1667, 0.2299], ["N", 0.8333, 0.5, 0.2299], ["N", 0.0, 0.8333, 0.2299], ["N", 1.0, 0.3333, 0.2299], ["H", 0.3333, 1.0, 0.2512], ["H", 0.1667, 0.1667, 0.2512], ["H", 0.3333, 0.5, 0.2512], ["H", 0.5, 0.8333, 0.2512], ["H", 0.6667, 0.6667, 0.2512], ["H", 0.6667, 0.1667, 0.2512], ["H", 0.8333, 0.5, 0.2512], ["H", 0.0, 0.8333, 0.2512], ["H", 1.0, 0.3333, 0.2512], ["O", 0.1346, 0.2392, 0.7816], ["O", 0.5314, 0.738, 0.8105], ["P", 0.1485, 0.1875, 0.7509], ["O", 0.9929, 0.5018, 0.886], ["O", 0.2222, 0.3325, 0.7337], ["P", 0.0129, 0.3698, 0.889], ["O", 0.4167, 0.5645, 0.8726], ["P", 0.6821, 0.0888, 0.6396], ["O", 0.8688, 0.7142, 0.6223], ["O", 0.4022, 0.0001, 0.8811], ["O", 0.8304, 0.837, 0.6617], ["O", 0.8074, 0.1942, 0.6223], ["O", 0.2508, 0.7498, 0.9046], ["O", 0.6798, 0.8142, 0.6204], ["Nb", 0.6524, 0.2797, 0.6908], ["O", 0.6567, 0.8707, 0.9613], ["O", 0.9343, 0.0098, 0.6226], ["O", 0.178, 0.3463, 0.6232], ["O", 0.3258, 0.9946, 0.667], ["O", 0.5216, 0.8229, 0.8759], ["P", 0.8334, 0.2817, 0.73], ["O", 0.796, 0.89, 0.8168], ["P", 0.3276, 0.503, 0.9523], ["O", 0.9799, 0.3752, 0.7435], ["O", 0.3062, 0.3111, 0.8926], ["O", 0.5216, 0.3391, 0.7296], ["Nb", 0.4689, 0.2724, 0.7626], ["O", 0.7414, 0.1687, 0.7524], ["P", 0.3045, 0.4404, 0.8906], ["P", 0.5733, 0.0603, 0.7445], ["O", 0.0412, 0.9923, 0.961], ["P", 0.9446, 0.9454, 0.8296], ["O", 0.6934, 0.0676, 0.849], ["O", 0.9256, 0.8259, 0.8522], ["O", 0.9833, 0.528, 0.6244], ["P", 0.2149, 0.8783, 0.6519], ["O", 0.3933, 0.3662, 0.7889], ["O", 0.0705, 0.89, 0.6517], ["O", 0.9923, 0.7156, 0.8993], ["O", 0.5367, 0.9155, 0.7471], ["O", 0.6551, 0.7219, 0.8543], ["P", 0.5606, 0.704, 0.8795], ["P", 0.2626, 0.3776, 0.7953], ["O", 0.371, 0.2123, 0.6235], ["O", 0.0769, 0.6327, 0.7565], ["O", 0.3041, 0.1246, 0.9618], ["P", 0.7993, 0.9174, 0.6384], ["O", 0.0351, 0.8933, 0.8108], ["P", 0.6537, 0.0024, 0.9518], ["Nb", 0.0032, 0.5364, 0.6634], ["O", 0.8155, 0.487, 0.9205], ["O", 0.1722, 0.859, 0.9633], ["P", 0.7723, 0.2278, 0.8548], ["O", 0.6431, 0.3803, 0.787], ["P", 0.0769, 0.5436, 0.7343], ["O", 0.5608, 0.9904, 0.6209], ["O", 0.533, 0.3257, 0.6657], ["O", 0.361, 0.4827, 0.6608], ["O", 0.7886, 0.5298, 0.8704], ["P", 0.2518, 0.4769, 0.6429], ["P", 0.8921, 0.563, 0.8922], ["P", 0.6546, 0.7372, 0.8202], ["O", 0.5, 0.1147, 0.7651], ["P", 0.5151, 0.3302, 0.6339], ["O", 0.1474, 0.817, 0.8504], ["O", 0.2656, 0.151, 0.7545], ["O", 0.9789, 0.3028, 0.9161], ["O", 0.2971, 0.6099, 0.6238], ["O", 0.7876, 0.1329, 0.9619], ["O", 0.7024, 0.637, 0.8111], ["O", 0.963, 0.5016, 0.9621], ["O", 0.8086, 0.3979, 0.6702], ["O", 0.8968, 0.6539, 0.6715], ["Nb", 0.1978, 0.8564, 0.891], ["O", 0.7446, 0.0011, 0.6551], ["O", 0.2378, 0.8722, 0.6202], ["O", 0.4572, 0.5618, 0.7349], ["O", 0.0256, 0.5474, 0.7052], ["O", 0.8283, 0.6306, 0.9624], ["O", 0.3276, 0.6337, 0.9634], ["O", 0.5408, 0.4728, 0.6225], ["O", 0.3208, 0.5165, 0.9203], ["O", 0.1625, 0.7302, 0.6632], ["O", 0.6285, 0.1367, 0.6631], ["O", 0.0148, 0.0852, 0.7393], ["O", 0.0129, 0.0883, 0.8392], ["O", 0.6299, 0.3062, 0.6205], ["P", 0.014, 0.7751, 0.8331], ["P", 0.8281, 0.4978, 0.9528], ["O", 0.7766, 0.3198, 0.832], ["O", 0.1979, 0.3684, 0.9624], ["O", 0.5222, 0.001, 0.9633], ["O", 0.5541, 0.3801, 0.8406], ["O", 0.7643, 0.3732, 0.7251], ["P", 0.1738, 0.9902, 0.9513], ["Nb", 0.7025, 0.4586, 0.8212], ["Nb", 0.5702, 0.011, 0.8833], ["O", 0.123, 0.4608, 0.6608], ["O", 0.1811, 0.9797, 0.9195], ["O", 0.1679, 0.4354, 0.8788], ["O", 0.8257, 0.2185, 0.7022], ["O", 0.2317, 0.4016, 0.8235], ["O", 0.272, 0.4942, 0.774], ["P", 0.9176, 0.7647, 0.6517], ["O", 0.6974, 0.3655, 0.9631], ["O", 0.9403, 0.6294, 0.8234], ["O", 0.2244, 0.5557, 0.7279], ["P", 0.3108, 0.4941, 0.7419], ["O", 0.6431, 0.0071, 0.9199], ["O", 0.5557, 0.1146, 0.7155], ["O", 0.4609, 0.5021, 0.9614], ["O", 0.6191, 0.7038, 0.9066], ["O", 0.9288, 0.275, 0.8633], ["O", 0.6939, 0.2227, 0.8822]]}, "definitions": "The barrier for holes is the channel's valence edge less the insulator's, and that for electrons is the insulator's conduction edge less the channel's. By our own rule, the glass's valence edge passes over one filled level for every 20 anions, which in oxides usually puts it 0.2 to 0.7 eV under the highest, and with nitrogen can put it further. Its conduction edge passes over up to as many empty levels that are spread over fewer than ten atoms.", "run_times": ["r²SCAN and HSE06 on the channel's crystal (4 atoms): 11 s on 16 vCPUs (Intel Xeon).", "melt, quench and vibrations of the glass with PET-MAD, 6 runs (105 atoms): 2,939 to 4,250 s each on 4 vCPUs (AMD EPYC).", "r²SCAN relaxation of the glass in the DFT code, 6 runs (105 atoms): 269 to 955 s each on 16 vCPUs (Intel Xeon).", "levels of the glass in the DFT code, once with HSE06 and twice with dielectric-dependent PBE0, 6 runs (105 atoms): 385 to 1,620 s each on 16 vCPUs (Intel Xeon).", "melt and quench of the insulator on the channel with PET-MAD, 10 runs (282 atoms): 523 to 1,828 s each on 16 vCPUs (AMD EPYC, Intel Xeon).", "r²SCAN relaxation of the stack in the DFT code, 10 runs (372 atoms): 819 to 1,743 s each on 16 vCPUs (Intel Xeon)."]}